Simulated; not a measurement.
{"formula": "BaPtAs", "space_group": "P-6m2", "property": "plasma frequency and Fermi velocity", "method": {"name": "r²SCAN+rVV10", "program": "The DFT code and BoltzTraP2 26.3.1", "known_error": "In our tests on 28 metals, its plasma frequencies missed the measured ones by 13% in the median and were mostly too high, most of all in the magnets Fe and FeSn, at 1.7 and 2.6 times the measured."}, "notes": ["BoltzTraP2 interpolated the bands from 480 irreducible k-points. The sums over the Fermi surface are at 300 K, without spin–orbit coupling. The plasma frequency is Drude's, unscreened. All electrons are taken to have one mean free path λ, which isn't calculated. Correlations that make electrons heavier are left out."], "structure": {"cell": {"a": 4.314, "c": 4.774}, "sites": [["Ba", "1a", 0, 0, 0], ["Pt", "1d", "1/3", "2/3", 0.5], ["As", "1f", "2/3", "1/3", 0.5]], "relaxed_in": "r²SCAN+rVV10", "starting_structure": "a calculated one from the Alexandria database"}, "values": {"plasma_frequency_eV": 4.46, "rms_fermi_velocity_1e5_m_per_s": 5.99, "resistivity_times_mean_free_path_1e-16_ohm_m2": 16.9, "lowest_plasma_frequency_eV": 1.39, "highest_plasma_frequency_eV": 5.38, "resistivity_times_mean_free_path_along_best_axis_1e-16_ohm_m2": 12.1, "resistivity_times_mean_free_path_along_worst_axis_1e-16_ohm_m2": 79.1}, "ground_state": {"method": "r²SCAN+rVV10", "program": "dft", "energy_above_hull_meV_per_atom": 23, "magnetic_order": "none"}, "notes_on_the_results": {"notes": ["The plasma frequency is 5.38 eV in the ab plane and 1.39 along c, with a root mean square of 4.46. On their own k-mesh, these sums have 0.54 states per eV and atom at the Fermi level.", "The resistivity times λ is 12.1 × 10⁻¹⁶ Ω m² in the ab plane and 79.1 along c, with a harmonic mean of 16.9.", "The remaining notes are on the crystal's structure and ground state.", "The crystal lies 23 meV per atom above another structure of this formula, one from the Materials Project in space group P2_13.", "Spin–orbit coupling takes the ground state's density of states at the Fermi level from 0.55 to 0.68 per eV per atom."]}, "run_times": {"this_property": ["r²SCAN+rVV10 single point with band energies, 5 runs (3 atoms, 648 k-points): from 11 s (bands at 96 k-points) to 20 s (bands at 320 k-points) on 4 vCPUs (AMD EPYC), summing to 77 s.", "BoltzTraP2, band interpolation and Boltzmann transport, 3 runs (3 atoms, 2 bands): from 8 s (96 irreducible k-points) to 9 s (216 irreducible k-points) on 4 vCPUs (AMD EPYC), summing to 25 s.", "Together these used 6.8 vCPU-minutes."]}}